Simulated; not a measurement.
{"formula": "Sr2Cu3Al6", "space_group": "P-62m", "property": "optical response and colour of a metal", "method": {"name": "r²SCAN", "program": "dft", "known_error": "In our tests on 21 metals, its reflectance near 633 nm missed the measured one by 4 percentage points in the median, but by 19 to 28 in copper, TiN and AuAl₂, and in an earlier test by 38 in VN."}, "notes": ["The spectrum is that of independent particles, without local fields or spin–orbit coupling. The free electrons' damping isn't calculated, but taken as 0.1 eV. The transitions between bands are smeared by 0.1 eV, and their lifetimes, which would smooth peaks and dips, are left out.", "A reflectance is a flat surface's at normal incidence, and the colour is that of its mirror reflection in daylight. They and ε are means over polarisations. The film is free-standing and has that mean ε, and the sunlight is AM1.5G. The sphere is far smaller than the wavelength, and a value for a range is a mean over photon energy. The dip is the lowest clear local minimum from 390 to 750 nm, and its place is only rough.", "r²SCAN puts the filled d bands of Cu too high, so any transitions from them begin too low, in a true metal by some tenths of an eV.", "The lowest plasmon is taken as the first energy at which ε₁ rises through zero with an ε₂ under 2, or under 5 if that zero is sharp. The strongest peak of energy loss can lie far higher. Over 8 eV ε₁ often grazes zero, so the plasmon can be many eV wide, and another zero could have counted. Its energy hasn't been tested against measurement."], "structure": {"cell": {"a": 7.825, "c": 4.122}, "sites": [["Sr", "2c", "1/3", "2/3", 0], ["Cu", "3g", 0.3623, 0, 0.5], ["Al", "3f", 0.1952, 0, 0], ["Al", "3g", 0.7048, 0, 0.5]], "relaxed_in": "r²SCAN", "starting_structure": "a calculated one from the Alexandria database"}, "values": {"unscreened_plasma_energy_of_free_electrons_eV": 3.88, "least_unscreened_plasma_energy_over_polarisations_eV": 3.12, "polarisation_of_plasmon_and_onset": "along c", "lowest_plasmon_eV": 13.07, "interband_onset_eV": null, "reflectance_percent": {"450 nm": 54, "550 nm": 55, "633 nm": 58, "650 nm": 58}, "permittivity_at_633_nm": {"ε1": -5.2, "ε2": 16}, "dip_in_reflectance": {"wavelength_nm": 430, "reflectance_percent": 53}, "interband_ε2": {"0.5 eV": 53, "0.75 eV": 76, "1 eV": 67, "1.25 eV": 36, "1.5 eV": 21, "2 eV": 17, "3 eV": 13, "5 eV": 4.0}, "plasmonic_quality_−ε1/ε2_at_633_nm": 0.32, "colour_CIELAB": {"L*": 80, "a*": 1, "b*": 2, "C*": 2}, "sunlight_absorbed_by_an_opaque_piece_percent": 35, "daylight_through_a_10_nm_film_percent": 27, "width_of_hyperbolic_range_eV": 0.0, "absorption_of_a_small_sphere_in_water_um2_per_um3": {"400 to 700 nm": 18, "700 to 1350 nm": 4.1}, "mean_interband_ε2_from_800_to_2500_nm": 53}, "ground_state": {"method": "r²SCAN", "program": "dft", "energy_above_hull_meV_per_atom": 94, "magnetic_order": "none"}, "notes_on_the_results": {"notes": ["The free electrons' plasma energy is 3.88 eV (3.1 across c and 5.1 along c). The plasmon is given for light polarised along c, where the crystal conducts best. That polarisation's ε₁ first rises through zero at 0.50 eV, but with an ε₂ of 71 that is too damped to count as a plasmon. The lowest zero that is sharp, or has little loss, is the plasmon at 13.07 eV.", "Up to 8 eV, the mean ε₂ of the transitions between bands has a local peak of 80 at 0.8 eV. For light polarised along c, the ε₂ of the transitions between bands is already over 1 at 0.3 eV, the lowest energy that is looked at, so no onset is given. A clear window, in which it stays under 1 just above the plasmon, is looked for only where the plasmon lies under 5 eV.", "At 633 nm, depending on the polarisation, it reflects 59% across c and 54% along c, a contrast of 5 points.", "The absorption of a small sphere of it in water has no strong, clear peak between 0.5 and 5 eV, but rises to 127 μm² per μm³ by 5 eV. The sphere's plasmon needs ε₁ near −3.5 and a small ε₂.", "From 0.73 eV to 0.91 eV, ε₁ is negative for one polarisation and positive for another, and that is the widest of several such stretches. But to count as hyperbolic it has to be larger in size than ε₂ in both, and no such range is 0.05 eV wide. Within that stretch it comes nearest at 0.83 eV, where ε is 14 + 69i across c and −22 + 110i along c."]}, "run_times": {"this_property": ["r²SCAN single point with independent-particle optics (11 atoms, 396 k-points, 123 bands, k·p interpolation between the k-points): 76 s on 4 vCPUs (AMD EPYC)."]}}